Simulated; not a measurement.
{"formula": "K2ThI4Br2", "space_group": "C2/m", "property": "refractive index and optical absorption", "method": {"name": "r²SCAN+rVV10 by independent particles, moved to HSE06's gap, without excitons, local fields, phonons or spin–orbit coupling", "program": "dft", "known_error": "In our tests on 54 crystals with direct gaps over 1.2 eV, it missed the refractive index measured below the gap by 3% on average, while Abbe numbers were about a quarter too high, and absorption near the edge was often only half the measured."}, "notes": ["If p, d or f levels of I form a band edge, spin–orbit coupling mixes them, which can brighten a weak or forbidden transition, though not one that parity forbids, and can shrink the spread between polarisations.", "The onsets share the error of HSE06's gap. In our tests on 150 semiconductors to which it gave 1 to 4 eV, HSE06 missed the measured gap by 0.3 eV on average, and was up to about 1 eV too narrow in ionic ones.", "Coordinates of k are in the reciprocal axes of the conventional cell.", "The remaining notes are on the crystal's structure and ground state.", "The gap of a halide in r²SCAN+rVV10 is typically 25 to 35% too narrow, by our tests.", "With spin–orbit coupling a gap in r²SCAN+rVV10 is usually too narrow, so it needn't be nearer the real one than the gap without."], "caution": "Some of these results are doubtful; see the notes after them.", "values": {"refractive_index_at_long_wavelengths": 1.93, "electronic_permittivity": 3.71, "refractive_index_at_589_nm": 1.99, "refractive_index_at_589_nm_by_polarisation": {"at 24° from a": 1.94, "at 12° from c": 2.02, "along b": 2.02}, "birefringence_at_long_wavelengths": 0.061, "birefringence_at_589_nm": 0.078, "abbe_number": 18, "onset_of_direct_absorption_at_1_per_μm_eV": 4.2, "onset_above_band_gap_eV": 0.2, "onset_of_direct_absorption_at_10_per_μm_eV": 4.34, "direct_absorption_at_589_nm_per_μm": 0, "efficiency_of_an_ideal_solar_cell_0.5_μm_thick_by_direct_absorption_percent": 0.0}, "structure": {"cell": {"a": 13.592, "b": 8.331, "c": 8.24, "beta": 126.44}, "sites": [["K", "4i", 0.2444, 0, 0.7488], ["Th", "2a", 0, 0, 0], ["I", "8j", 0.0516, 0.2581, 0.3076], ["Br", "4i", 0.2484, 0, 0.1509]], "relaxed_in": "r²SCAN+rVV10", "starting_structure": "a calculated one, made by putting other elements into a structure from the Materials Project or the Crystallography Open Database and relaxing it with the learned potential PET-OMat"}, "ground_state": {"method": "r²SCAN+rVV10", "program": "dft", "energy_above_hull_meV_per_atom": 28, "magnetic_order": "none"}, "notes_on_the_results": {"notes": ["Every transition is moved up by 0.43 eV, which makes the least direct gap 4.00 eV, as in HSE06. That is also its band gap.", "The transition across r²SCAN+rVV10's least direct gap, at a point near k = (0.06, 0, 0.06), is weak: its Kane energy 2|p|²/m is 0.02 eV, as a mean over polarisations. The first transition at that point whose mean Kane energy is 1 eV or more lies 1.09 eV higher.", "Some polarisation reaches 1 per μm at 4.18 eV, and at 4.40 eV all of them do, a spread of 0.22 eV. The first polarisation lies along b and the last at 25° from a, 90° apart.", "Up to 11 eV, the mean ε₂, smoothed by 0.1 eV, has peaks of 4.5 at 5.1 eV and 5.8 at 7.6 eV.", "Spin–orbit coupling, which is left out, narrows the least direct gap by 0.10 eV, and may move the onsets by as much."]}, "run_times": {"this_property": ["HSE06 single point with band energies (9 atoms, 16 k-points, bands at 5 k-points): 21 s on 16 vCPUs (Intel Xeon).", "r²SCAN+rVV10 single point with independent-particle optics (9 atoms, 48 k-points, 131 bands, k·p interpolation between the k-points): 62 s on 4 vCPUs (Intel Xeon).", "r²SCAN+rVV10 single point with independent-particle optics (9 atoms, 48 k-points, 1 k-point for the optics, 41 empty bands): 35 s on 4 vCPUs (Intel Xeon).", "Together these used 12 vCPU-minutes."]}}